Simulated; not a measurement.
{"material": "amorphous Ge₃₅Sb₃₄Se₃₁", "family": "selector and phase-change alloys", "design": {"base": "Ge", "second": "Sb", "second_percent": 34, "third": "Se", "third_percent": 31, "fourth": null, "fourth_percent": 0}, "nominal_atomic_percent": {"Ge": 35.0, "Sb": 34.0, "Se": 31.0}, "method": "One cell of this glass, which learned potentials quenched from the melt and DFT then relaxed. One cell's values scatter about the glass's. The melts were cooled under a load, which was chosen to bring six trial glasses near their measured densities. So fast a quench leaves more disorder than a real glass has, and the composition may really crystallise or unmix. VASP then calculated the cells in r²SCAN+rVV10 at one k-point, without spin. A cell counts as relaxed if no force is over 0.15 eV/Å. A learned potential proposes how the ions follow a strain or a field, and directions in which it slides are pinned. That can leave one cell's modulus a fifth too high. The moduli are Voigt's averages, an upper bound. Neighbours are counted within 0.4 Å of the sum of their covalent radii but not across four-membered rings, and their means are over the atoms. The mean bond length averages each kind of bond's median. The formation energy is from the elements' crystals and molecules, whose runs had their own cutoff and k-meshes, with no correction. The electrons' responses are plain r²SCAN's. The spectrum is of independent electrons on a finer mesh, with the empty bands raised by HSE06's shift. Tauc's line is fitted where α is 100,000 to 400,000 per cm. The index is at 1550 nm, from that spectrum alone. The index leaves out the defects' absorption, below the Tauc gap or under 0.25 eV in r²SCAN. A nearly gapless cell's index can be a fifth from the others'.", "check_against_measurements": {"summary": "Against measurements on chalcogenide films and glasses, this method's mean error, and its root-mean-square error in a change, were: density 3% low and 4% (32 cases, and 1 with no value); Young's modulus 14% low and 20% (32 cases); index 7% high and 11% (18 cases); dielectric constant κ 4% high and 24% (8 cases, and 2 with no value); Tauc gap 22% low and 29% (27 cases). Over amorphous materials of all sorts, they were 1% high and 2% for 50 bond lengths, and 1% high and 13% for 53 coordination numbers. Between like materials the Tauc gap did no better than predicting no change. There were too few cases to judge dielectric constant κ. No formation energy or thermal conductivity was compared.", "properties": {"density": {"bar": "met", "least_change_taken_as_resolved": "10%"}, "Young's modulus": {"bar": "missed, with an error in a change of 20%, against a bar of 13% and 44% for predicting no change", "least_change_taken_as_resolved": "22%"}, "refractive index": {"bar": "missed, with an error in a change of 11%, against a bar of 3.5% and 22% for predicting no change", "least_change_taken_as_resolved": "13%"}, "mean bond length": {"bar": "missed, with an error in a change of 2.7% among films, against a bar of 2% and 22% for predicting no change", "least_change_taken_as_resolved": "4%"}, "mean coordination number": {"bar": "missed, with an error in a change of 13% (15% among films), against a bar of 10% and 69% for predicting no change", "least_change_taken_as_resolved": "17%"}}, "failed": {"Tauc gap, between like materials": "an error in a change of 29%, against a bar of 9% and 24% for predicting no change"}}, "atoms_in_the_cell": {"Ge": 35, "Sb": 34, "Se": 31}, "density_g_per_cm3": 5.446, "youngs_modulus_gpa": 38.054, "mean_coordination": 3.1, "mean_bond_length_angstrom": 2.622, "formation_energy_ev_per_atom": -0.014, "bulk_modulus_gpa": 27.299, "shear_modulus_gpa": 15.01, "failures": [], "structure_from_the_learned_potential": {"cubic_cell_side_angstrom": 14.02, "positions_angstrom": {"Ge": [[7.351, 8.349, 3.496], [11.368, 2.143, 8.489], [1.722, 1.711, 4.388], [4.711, 6.045, 9.179], [2.12, 4.101, 3.995], [4.064, 13.041, 4.696], [1.613, 11.168, 2.17], [1.172, 5.373, 7.952], [5.286, 7.817, 12.758], [6.858, 8.713, 7.724], [10.834, 11.217, 1.156], [5.08, 11.258, 11.118], [6.641, 1.715, 1.268], [11.8, 7.063, 6.208], [7.135, 6.354, 8.519], [2.458, 0.818, 2.2], [8.126, 5.238, 13.082], [4.552, 5.704, 11.622], [12.175, 4.172, 3.016], [4.184, 9.075, 4.713], [11.874, 9.944, 7.534], [7.485, 10.802, 10.783], [13.225, 4.984, 6.468], [7.517, 8.606, 11.906], [11.384, 12.371, 6.901], [13.373, 0.905, 4.785], [7.492, 4.569, 3.023], [8.574, 12.602, 12.231], [10.394, 6.788, 4.132], [12.288, 2.671, 6.285], [4.645, 8.51, 1.235], [6.477, 12.803, 7.7], [0.28, 10.87, 13.34], [4.405, 12.677, 9.185], [7.325, 2.308, 11.121]], "Sb": [[12.065, 8.757, 1.252], [9.715, 3.333, 11.802], [6.995, 2.898, 8.549], [2.408, 13.929, 12.679], [10.846, 5.893, 1.438], [1.398, 0.354, 8.387], [3.293, 4.647, 1.652], [13.517, 13.27, 10.296], [8.711, 5.061, 5.329], [3.434, 3.891, 8.13], [8.301, 10.911, 8.227], [10.746, 0.533, 12.75], [13.303, 8.372, 12.722], [8.185, 0.746, 7.116], [11.103, 9.52, 11.208], [8.196, 11.474, 0.689], [0.04, 5.728, 4.05], [11.999, 12.763, 3.059], [1.081, 5.968, 0.218], [3.107, 8.187, 8.806], [10.372, 2.845, 4.474], [0.603, 13.324, 1.044], [12.26, 5.427, 10.879], [10.253, 13.788, 8.949], [13.474, 3.013, 9.833], [2.071, 4.726, 11.872], [12.771, 4.363, 13.588], [10.68, 0.983, 1.739], [9.608, 4.11, 8.978], [0.746, 6.705, 10.269], [4.009, 5.11, 5.58], [4.819, 12.418, 13.528], [13.513, 1.459, 12.229], [11.831, 11.827, 12.795]], "Se": [[13.303, 8.913, 5.944], [8.2, 13.915, 2.144], [8.65, 3.511, 1.166], [3.607, 0.759, 10.049], [5.957, 3.89, 12.537], [1.441, 11.796, 11.351], [3.237, 7.511, 2.881], [13.664, 13.033, 6.432], [3.786, 9.178, 11.422], [5.845, 10.082, 2.794], [10.332, 8.108, 7.847], [5.875, 2.917, 3.398], [9.524, 9.051, 3.916], [2.495, 12.032, 7.934], [6.613, 0.059, 11.832], [13.341, 2.423, 1.919], [4.548, 13.655, 2.47], [4.747, 9.838, 7.736], [6.392, 7.568, 5.507], [9.029, 8.877, 13.682], [8.307, 6.705, 10.693], [10.084, 12.614, 4.929], [2.337, 7.052, 6.354], [13.137, 9.983, 9.533], [3.54, 1.021, 5.85], [6.93, 6.661, 1.871], [6.08, 12.075, 5.425], [3.14, 2.274, 0.468], [0.216, 9.273, 2.622], [2.331, 11.364, 4.513], [3.146, 10.364, 0.444]]}}, "structure_relaxed_by_dft": {"cubic_cell_side_angstrom": 14.067, "positions_angstrom": {"Ge": [[7.368, 8.298, 3.44], [11.438, 2.166, 8.413], [1.815, 1.712, 4.407], [4.543, 6.213, 9.25], [2.111, 4.14, 4.04], [4.243, 13.133, 4.65], [1.628, 11.326, 2.253], [0.885, 4.78, 8.435], [5.261, 7.969, 12.824], [6.808, 8.742, 7.716], [11.075, 11.229, 1.117], [5.115, 11.324, 11.04], [6.439, 1.425, 1.521], [11.823, 7.079, 6.383], [6.959, 6.379, 8.574], [2.459, 0.862, 2.158], [8.004, 5.258, 12.865], [4.447, 5.854, 11.691], [12.179, 4.05, 3.112], [4.155, 8.968, 4.812], [11.953, 9.979, 7.692], [7.543, 10.887, 10.787], [13.29, 5.016, 6.599], [7.527, 8.723, 11.994], [11.498, 12.419, 6.993], [13.504, 0.871, 4.767], [7.625, 4.519, 3.033], [8.525, 12.602, 12.415], [10.642, 6.779, 4.149], [12.47, 2.671, 6.254], [4.495, 8.683, 1.144], [6.528, 12.819, 7.636], [0.212, 11.064, 13.38], [4.443, 12.732, 9.105], [7.247, 2.464, 10.79]], "Sb": [[12.199, 8.771, 1.44], [9.705, 3.415, 11.65], [7.061, 3.179, 8.138], [2.384, 0.043, 12.641], [10.805, 5.531, 1.328], [1.453, 0.463, 8.422], [3.372, 4.718, 1.722], [13.588, 13.251, 10.234], [8.887, 5.04, 5.319], [3.449, 3.955, 8.208], [8.343, 10.908, 8.195], [10.508, 0.485, 12.805], [13.568, 8.461, 12.973], [8.205, 0.753, 7.042], [11.299, 9.23, 11.326], [8.398, 11.265, 0.747], [14.025, 5.722, 4.12], [12.089, 12.876, 3.068], [1.09, 6.048, 0.436], [2.88, 8.234, 8.6], [10.358, 2.67, 4.604], [0.616, 13.395, 0.915], [12.152, 5.518, 11.131], [10.214, 13.906, 8.919], [13.376, 3.109, 10.013], [2.025, 4.826, 12.07], [12.911, 4.294, 13.724], [10.549, 0.934, 1.771], [9.706, 4.17, 8.768], [0.68, 6.672, 10.325], [4.022, 5.1, 5.64], [4.889, 12.649, 13.33], [13.375, 1.214, 12.267], [11.77, 11.822, 12.674]], "Se": [[13.368, 8.921, 6.105], [8.223, 13.803, 2.294], [8.827, 3.627, 1.088], [3.754, 0.8, 9.956], [5.839, 3.947, 12.364], [1.485, 11.891, 11.387], [3.213, 7.555, 2.801], [13.761, 13.033, 6.457], [3.81, 9.303, 11.388], [5.946, 10.035, 2.562], [10.397, 8.174, 8.042], [6.049, 2.845, 3.575], [9.546, 8.991, 3.93], [2.454, 12.165, 7.947], [6.744, 0.27, 12.292], [13.467, 2.414, 1.988], [4.602, 13.676, 2.344], [4.72, 9.892, 7.735], [6.407, 7.587, 5.504], [9.109, 8.775, 13.742], [8.229, 6.841, 10.668], [10.224, 12.566, 4.976], [2.499, 7.232, 6.119], [13.28, 9.852, 9.674], [3.74, 1.061, 5.812], [6.867, 6.537, 1.927], [6.219, 12.065, 5.348], [3.053, 2.364, 0.428], [0.109, 9.601, 2.922], [2.419, 11.539, 4.538], [3.067, 10.513, 0.436]]}}, "run_times": ["melt and quench on a learned NEP in LAMMPS, and an anneal on PET-MAD-S 1.6, 6 runs (100 atoms): 986 to 1,136 s each on 4 vCPUs (AMD EPYC).", "r²SCAN+rVV10 relaxation in VASP, 6 runs (100 atoms): 330 to 997 s each on 16 vCPUs (AMD EPYC, Intel Xeon).", "r²SCAN response to a field in VASP, 4 runs (100 atoms): 2,647 to 3,670 s each on 16 vCPUs (AMD EPYC).", "r²SCAN+rVV10 elastic constants in VASP, 6 runs (100 atoms): 804 to 1,261 s each on 16 vCPUs (AMD EPYC, Intel Xeon).", "HSE06 levels in VASP, 4 runs (100 atoms): 147 to 191 s each on 16 vCPUs (AMD EPYC, Intel Xeon).", "r²SCAN optical spectrum in VASP, 4 runs (100 atoms): 525 to 797 s each on 16 vCPUs (AMD EPYC, Intel Xeon).", "r²SCAN+rVV10 force constants in VASP, 2 runs (100 atoms): 482 to 731 s each on 16 vCPUs (AMD EPYC)."]}